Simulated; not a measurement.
{"title": "CHF₃ breaking its C–F bond, on bare amorphous InGaZnO₄", "sort": "an etchant's dissociation", "process": "chemical etching, by neutral molecules or atoms in a vacuum, with no ions, light or solvent", "equation": "the surface + CHF₃(g) → CHF₂ (on 1 O) + F (on 1 Ga), with the surface's Zn62–O66, O72–Zn73 and O80–Ga81 formed, and Zn62–O80 and O79–Ga81 parted", "notation": "A star marks an atom that is bound to the rest of the solid, a dot a dangling bond, and (g) one molecule or atom in the gas.", "surface": "bare amorphous InGaZnO₄.", "molecules": ["CHF₃, trifluoromethane"], "series": [{"series": "A molecule breaks one of its bonds on a bare surface (the surface: bare amorphous InGaZnO₄)", "what_changes": "the etchant", "here": "CHF₃"}, {"series": "A molecule breaks one of its bonds on a bare surface (the etchant: CHF₃)", "what_changes": "the surface and its site", "here": "bare amorphous InGaZnO₄"}], "method": {"slab": "The slab was cut from a glass that the learned potential PET-MAD-S 1.6 quenched from the melt, and that r²SCAN+rVV10 relaxed to zero stress. Its lower part is held, and carries three split water molecules. That potential placed the water, and annealed the slab, and r²SCAN+rVV10 then chose among several forms. For this record DFT relaxed all but the 49 held atoms of the slab's 93 (Ga₁₂In₁₂Zn₁₂H₆O₅₁), in a periodic cell of 10.83 by 10.76 Å at 88° (1.16 nm²) that is 27.5 Å high.", "dft": "Plane-wave PAW DFT, with a cutoff of 570 eV (around which the plane waves fade out), the Γ point alone, Gaussian smearing of 0.01 eV and a dipole correction. Each gas is one molecule in a box, at the same cutoff. Structures were converged on r²SCAN+rVV10's own forces, to 0.03 eV/Å unless a doubt says otherwise, by our optimiser, in which a learned potential only chooses the next point. Each energy is then a single point with a search for lower electronic states, magnetic ones included. The values in HSE06-D3(BJ), rev-vdW-DF2, RPBE and ωB97M-V are such single points on r²SCAN+rVV10's structures, and not those methods' own minima or saddles. RPBE has no dispersion term, so can put a state that dispersion binds, as it does a large adsorbed molecule, far too high.", "search": "Paths were searched with the potential PET-MAD (PET-MAD-S 1.6, learned from r²SCAN without spin), with D3(BJ) added. From 16 choices of reacting atoms it relaxed 112 poses with the bonds half made, tried to climb from 16 of them to saddles, and drove the bonds from 10 other starts, and found 19 paths, repeats included. The choices were of these sorts: with F drawn to In and C to O; with F drawn to Ga and C to O; with F drawn to Zn and C to O. 8 of the lowest paths were then tried in DFT. Each saddle has a negative curvature in DFT, and was followed down on both sides. A lower path, or another reaction altogether, may exist. Any barrier between the gas and the path's start wasn't searched for in DFT. Beside those counts, a second search from 40 new starts, with another learned potential, offered DFT two further paths. The lowest product was sought from poses of the whole gas, and then by 630 relaxations in another learned potential, with the fragments set down at random sites or as in like cases' products. DFT relaxed 5 of the forms that those searches gave. The times that are listed leave out those searches' runs on the potentials. ", "zero_point_terms": "They are harmonic, from the vibrations of 14 atoms at and around the reacting bonds, with all the others held.", "warnings": "The optimiser's points go through the program's interface for dynamics, which can warn of a trajectory's energy whenever the search jumps to an unrelated structure. A real change of electronic state at a given structure shows against its single point, and is then listed as a doubt."}, "known_errors": ["This sort of step hasn't been checked against measurements. Where 17 saddles from the same search were set against experiments, mostly for small molecules on silicon and metals, r²SCAN+rVV10's energy from the gas was off by 0.38 eV on average (70% of their mean size), and too low in 16.", "In a random 44 steps with a whole barrier, a harder search from another seed moved that by a mean 0.04 eV (3%), and lowered no highest saddle by over 0.05 eV, but in two it found only a barrier 0.3 or 0.5 eV (5 or 48%) higher. Of eight with a partial or stray path, it lowered one by 1.05 eV (75% of those barriers' mean). Of 11 with no barrier, it gave a saddle in one. ", "Energies are electronic ones, extrapolated to no smearing, with no zero-point, thermal or entropy terms and no spin–orbit coupling. They hold for this slab and coverage, and the slab's size wasn't varied for this case.", "The usual search tries only some starts, at nearby pairs of sites, so for a dissociation it can miss a much easier route, such as an attack from another side or by a farther atom."], "doubts": ["This is one patch of 1.2 nm² of one glass, whose sites differ from each other and from other patches'.", "Some of these results are doubtful; see the notes after them."], "reacting_bonds": {"mechanism_searched": "One C–F bond parts. The halves were drawn towards open atoms of the surface, but are free to end anywhere, or to part further.", "site_and_mechanism": "with F drawn to Ga and C to O", "bonds_to_break": ["F96–C94"], "pairs_that_the_search_drew_together": ["Ga83–F96", "O79–C94"]}, "outcome": "Two saddles were found on the path. The lowest product found with no other bond of the gas parted is CHF₂ (on 1 O and 1 Zn) + F (on 1 Ga). By intermediate 3, before the gas splits, the slab's own bonds have changed (Zn62–O66, O72–Zn73 and O80–Ga81 formed, and Zn62–O80, Zn73–O80 and O79–Ga81 parted). The highest saddle comes before the splitting's own, which lies at +0.17 eV in r²SCAN+rVV10. At saddle 2 O79–C94 is 2.24 Å and the angle O79–C94–F96 is 150°, so O79 attacks from behind the bond. ", "values": [{"quantity": "barrier", "definition": "The energy of saddle 1 less that of the adsorbed complex. It's the path's largest rise from a minimum to a later saddle. The path itself starts 0.12 eV above the latter, and no barrier between those two was calculated. Each method takes its own largest such value, among the sound states that it calculated, so in HSE06-D3(BJ), RPBE and ωB97M-V it's from the adsorbed complex to saddle 2.", "eV": {"r²SCAN+rVV10": 1.0, "HSE06-D3(BJ)": 1.15, "rev-vdW-DF2": 0.93, "RPBE": 1.09, "ωB97M-V": 1.12}, "agreement": "The slab's 4 methods with dispersion span 0.22 eV, or 22% of r²SCAN+rVV10's value.", "zero_point_term_to_add_eV": {"r²SCAN+rVV10": -0.01}}, {"quantity": "saddle's energy from the gas", "definition": "The energy of saddle 1 less that of the reactants apart. It's negative where the saddle lies below the gas's level. Each method takes its own largest such value, among the sound states that it calculated, so in HSE06-D3(BJ), RPBE and ωB97M-V it's from the reactants apart to saddle 2.", "eV": {"r²SCAN+rVV10": 0.25, "HSE06-D3(BJ)": 0.53, "rev-vdW-DF2": 0.39, "RPBE": 1.06, "ωB97M-V": 0.38}, "agreement": "The slab's 4 methods with dispersion agree on the sign, and span 0.28 eV, or 112% of r²SCAN+rVV10's value. RPBE, without dispersion, has the same sign as r²SCAN+rVV10.", "zero_point_term_to_add_eV": {"r²SCAN+rVV10": 0.01}}, {"quantity": "reverse barrier", "definition": "The energy of saddle 1 less that of the path's end. It's the largest such rise on the way back from the path's end. Each method takes its own largest such value, among the sound states that it calculated, so in HSE06-D3(BJ), RPBE and ωB97M-V it's from the path's end to saddle 2.", "eV": {"r²SCAN+rVV10": 1.76, "HSE06-D3(BJ)": 1.87, "rev-vdW-DF2": 1.57, "RPBE": 1.57, "ωB97M-V": 1.86}, "agreement": "The slab's 4 methods with dispersion span 0.30 eV, or 17% of r²SCAN+rVV10's value.", "zero_point_term_to_add_eV": {"r²SCAN+rVV10": -0.03}}, {"quantity": "largest rise", "definition": "Each method's own largest rise from one state to a later one, between the reactants and the products, among the states that it calculated. In r²SCAN+rVV10 it's from the adsorbed complex to saddle 1.", "eV": {"r²SCAN+rVV10": 1.0, "HSE06-D3(BJ)": 1.15, "rev-vdW-DF2": 0.93, "RPBE": 1.09, "ωB97M-V": 1.12}, "agreement": "The slab's 4 methods with dispersion span 0.22 eV, or 22% of r²SCAN+rVV10's value.", "zero_point_term_to_add_eV": {"r²SCAN+rVV10": -0.01}}, {"quantity": "adsorption energy", "definition": "The energy of the adsorbed complex less that of the reactants apart. It's negative where the gas binds, before it reacts. Only places near the reacting sites were searched.", "eV": {"r²SCAN+rVV10": -0.75, "HSE06-D3(BJ)": -0.62, "rev-vdW-DF2": -0.54, "RPBE": -0.03, "ωB97M-V": -0.74}, "agreement": "The slab's 4 methods with dispersion agree on the sign, and span 0.21 eV, or 28% of r²SCAN+rVV10's value.", "zero_point_term_to_add_eV": {"r²SCAN+rVV10": 0.02}}, {"quantity": "reaction energy", "definition": "The energy of the path's end less that of the reactants apart. It's negative where the step releases energy. The product is the minimum in which this path ends, and may not be the lowest.", "eV": {"r²SCAN+rVV10": -1.51, "HSE06-D3(BJ)": -1.34, "rev-vdW-DF2": -1.18, "RPBE": -0.51, "ωB97M-V": -1.48}, "agreement": "The slab's 4 methods with dispersion agree on the sign, and span 0.33 eV, or 22% of r²SCAN+rVV10's value. RPBE, without dispersion, has the same sign as r²SCAN+rVV10.", "zero_point_term_to_add_eV": {"r²SCAN+rVV10": 0.04}}, {"quantity": "reaction energy to the lowest product found", "definition": "The energy of the same bond's splitting, to the lowest product of a separate search over sites and conformers, which a learned potential proposed and DFT relaxed. No path to that product is given. This case's series take this value. In it C94 is bonded to H95, O66, F98 and F97; F96 is bonded to Ga81. The lowest product also has O66–Ga81 parted, which its energy includes.", "eV": {"r²SCAN+rVV10": -2.29, "HSE06-D3(BJ)": -2.1, "rev-vdW-DF2": -1.9, "RPBE": -1.33, "ωB97M-V": -2.25}, "agreement": "The slab's 4 methods with dispersion agree on the sign, and span 0.39 eV, or 17% of r²SCAN+rVV10's value. RPBE, without dispersion, has the same sign as r²SCAN+rVV10."}], "rate_constants": {"about": "log₁₀ of rates in s⁻¹ over one saddle at one site, by harmonic transition-state theory. Each takes its method's energies, and r²SCAN+rVV10's quantum vibrations of the atoms that the zero-point terms cover, with those under 50 cm⁻¹ raised to that. The spread is that of the methods with dispersion. It isn't the whole error, since tunnelling, other paths, anharmonic motion and the other atoms' entropy are left out. None is given where a barrier is too low for the theory, or from a molecule that the method binds by under 3kT. They haven't been checked against measurements, and aren't rates of growth or etching. The splitting's own saddle (saddle 2) can be slower to cross than the highest one, above all at high temperatures.", "tables": [{"of": "From the gas over saddle 1. It's for a free site and an ideal gas at 1 Torr, and holds while adsorbed molecules mostly desorb again. None is given where they would mostly fill the site. In HSE06-D3(BJ), RPBE and ωB97M-V another of the path's rises is larger, so there the step can be slower than this.", "rates": [{"celsius": 25, "log10_per_second": {"r²SCAN+rVV10": null, "HSE06-D3(BJ)": -6.2, "rev-vdW-DF2": -5.1, "RPBE": -14.1, "ωB97M-V": null}}, {"celsius": 250, "log10_per_second": {"r²SCAN+rVV10": -0.5, "HSE06-D3(BJ)": -2.4, "rev-vdW-DF2": -1.8, "RPBE": -7.0, "ωB97M-V": -0.8}, "spread_in_decades": 1.9}, {"celsius": 600, "log10_per_second": {"r²SCAN+rVV10": 0.9, "HSE06-D3(BJ)": -0.3, "rev-vdW-DF2": 0.1, "RPBE": -3.0, "ωB97M-V": 0.7}, "spread_in_decades": 1.2}]}, {"of": "From the adsorbed complex over saddle 1. The molecule can desorb instead, so this doesn't rank gases by how readily they react. In HSE06-D3(BJ) and ωB97M-V another of the path's rises is larger, so there the step can be slower than this.", "rates": [{"celsius": 25, "log10_per_second": {"r²SCAN+rVV10": -4.0, "HSE06-D3(BJ)": -5.0, "rev-vdW-DF2": -2.8, "RPBE": null, "ωB97M-V": -4.2}, "spread_in_decades": 2.2}, {"celsius": 250, "log10_per_second": {"r²SCAN+rVV10": 3.4, "HSE06-D3(BJ)": 2.8, "rev-vdW-DF2": 4.0, "RPBE": null, "ωB97M-V": 3.2}, "spread_in_decades": 1.2}, {"celsius": 600, "log10_per_second": {"r²SCAN+rVV10": 7.3, "HSE06-D3(BJ)": 6.9, "rev-vdW-DF2": 7.7, "RPBE": null, "ωB97M-V": 7.2}, "spread_in_decades": 0.8}]}, {"of": "Backwards from the path's end over saddle 1. In HSE06-D3(BJ), RPBE and ωB97M-V another of the path's rises is larger, so there the step can be slower than this.", "rates": [{"celsius": 25, "log10_per_second": {"r²SCAN+rVV10": -15.9, "HSE06-D3(BJ)": -16.4, "rev-vdW-DF2": -12.7, "RPBE": -10.3, "ωB97M-V": -15.8}, "spread_in_decades": 3.7}, {"celsius": 250, "log10_per_second": {"r²SCAN+rVV10": -3.1, "HSE06-D3(BJ)": -3.4, "rev-vdW-DF2": -1.2, "RPBE": 0.1, "ωB97M-V": -3.0}, "spread_in_decades": 2.2}, {"celsius": 600, "log10_per_second": {"r²SCAN+rVV10": 3.7, "HSE06-D3(BJ)": 3.5, "rev-vdW-DF2": 4.8, "RPBE": 5.6, "ωB97M-V": 3.8}, "spread_in_decades": 1.3}]}]}, "notes": ["Where two minima follow each other on the path, the saddle between them wasn't located. They can differ in conformation or in bonding.", "No saddle was located between the path's start and intermediate 1. But a chain of 11 DFT points joins them, in steps of at most 0.45 Å for an atom and 0.15 Å for a bond, and in r²SCAN+rVV10 its top lies at -0.27 eV, against +0.25 eV for saddle 1.", "No saddle was located between intermediate 2 and intermediate 3. But a chain of 21 DFT points joins them, in steps of at most 0.45 Å for an atom and 0.15 Å for a bond, and in r²SCAN+rVV10 its top lies at -0.41 eV, against +0.25 eV for saddle 1."], "states": {"about": "All of these are r²SCAN+rVV10's, unless a key names another method. An atom's number is its place in the cell, and a bonded neighbour is any atom within about 1.3 times the sum of the covalent radii, which at a saddle can be a mere contact. Energies count from the surface before the step, with any arriving gas far away. An imaginary wavenumber is from DFT's curvature along a direction that the optimiser's model gave, so its size is a lower limit. Stiff vibrations are the harmonic ones above 1300 cm⁻¹, of the atoms around the reacting bonds alone. A slab's gap and edges are those of the whole thin slab at its k-points, surface states and underside included, so they aren't the material's own. Where a molecule has no bound empty level, its LUMO is a state of its box. The dipole is the whole cell's, and is positive where its positive end is on top.", "in_order": [{"state": "the surface before the step", "is": "a minimum", "bonded_neighbours_Å": {"O79": "Ga70 1.85, Ga81 1.89, Ga84 1.92", "Ga83": "O66 1.82, O71 1.83, O78 1.86, O67 1.95"}, "bader_charges_e": {"O79": -1.31, "Ga83": 1.89}, "gap_eV": {"r²SCAN+rVV10": 1.96, "HSE06-D3(BJ)": 3.04}, "band_edges_from_the_vacuum_eV": {"r²SCAN+rVV10": {"highest_filled": -7.24, "lowest_empty": -5.28}, "HSE06-D3(BJ)": {"highest_filled": -8.02, "lowest_empty": -4.99}}, "dipole_e_Å": -1.18}, {"state": "the arriving gas", "is": "a molecule of CHF₃", "lengths_Å": {"F96–C94": 1.34}, "stiff_vibrations_per_cm": [1378, 1383, 3103], "bonded_neighbours_Å": {"C94": "H95 1.09, F97 1.34, F96 1.34, F98 1.34", "F96": "C94 1.34"}, "bader_charges_e": {"C94": 1.93, "F96": -0.67}, "homo_lumo_gap_eV": {"r²SCAN+rVV10": 9.86, "HSE06-D3(BJ)": 10.66}}, {"state": "the adsorbed complex", "is": "a minimum off the path, the lowest that was found with the gas whole and the slab unchanged, which may lie at another site", "energy_eV": -0.75, "lengths_Å": {"F96–C94": 1.35, "F97–Zn62": 2.27, "F96–In63": 3.05}, "stiff_vibrations_per_cm": [1324, 1417, 3121], "bonded_neighbours_Å": {"Zn62": "O74 1.89, O71 1.91, O80 1.96, F97 2.27", "In63": "O76 1.97, O82 2.01, O68 2.07, O72 2.28", "C94": "H95 1.09, F98 1.32, F96 1.35, F97 1.39", "F96": "C94 1.35", "F97": "C94 1.39, Zn62 2.27"}, "bader_charges_e": {"Zn62": 1.31, "In63": 1.85, "C94": 1.81, "F96": -0.69, "F97": -0.68, "sum over the atoms from the gas": -0.01}, "gap_eV": {"r²SCAN+rVV10": 2.05, "HSE06-D3(BJ)": 3.18}, "dipole_e_Å": -1.12, "other_bonds_since_the_reactants": "Zn62–F97 formed"}, {"state": "the path's start", "is": "a minimum", "energy_eV": -0.63, "lengths_Å": {"F96–C94": 1.33, "Ga83–F96": 3.86, "O79–C94": 5.24}}, {"state": "intermediate 1", "is": "a minimum", "energy_eV": -0.3, "lengths_Å": {"F96–C94": 1.33, "Ga83–F96": 3.76, "O79–C94": 5.19}, "other_bonds_since_the_reactants": "O72–Zn73 formed, and In63–O72 parted"}, {"state": "saddle 1", "is": "a saddle", "energy_eV": 0.25, "lengths_Å": {"F96–C94": 1.33, "Ga83–F96": 3.94, "O79–C94": 5.03}, "imaginary_wavenumber_per_cm": 91, "stiff_vibrations_per_cm": [1339, 1387, 3156], "bonded_neighbours_Å": {"O79": "Ga84 1.81, Ga70 1.82", "Ga83": "O71 1.81, O78 1.84, O66 1.84, O67 1.95", "C94": "H95 1.09, F96 1.33, F98 1.35, F97 1.36", "F96": "C94 1.33"}, "bader_charges_e": {"O79": -1.29, "Ga83": 1.89, "C94": 1.87, "F96": -0.67, "sum over the atoms from the gas": -0.02}, "gap_eV": {"r²SCAN+rVV10": 2.01, "HSE06-D3(BJ)": 3.15}, "dipole_e_Å": -0.97, "other_bonds_since_the_reactants": "O72–Zn73 formed, and In63–O72, Zn73–O80 and O79–Ga81 parted"}, {"state": "intermediate 2", "is": "a minimum", "energy_eV": -0.46, "lengths_Å": {"F96–C94": 1.33, "Ga83–F96": 3.87, "O79–C94": 4.81}, "other_bonds_since_the_reactants": "Zn62–O66, O72–Zn73 and O80–Ga81 formed, and Zn62–O80, Zn73–O80 and O79–Ga81 parted"}, {"state": "intermediate 3", "is": "a minimum", "energy_eV": -0.58, "lengths_Å": {"F96–C94": 1.41, "Ga83–F96": 2.24, "O79–C94": 3.17}, "other_bonds_since_the_reactants": "Zn62–O66, O72–Zn73 and O80–Ga81 formed, and Zn62–O80, Zn73–O80 and O79–Ga81 parted"}, {"state": "saddle 2", "is": "a saddle", "energy_eV": 0.17, "lengths_Å": {"F96–C94": 2.03, "Ga83–F96": 1.86, "O79–C94": 2.24}, "imaginary_wavenumber_per_cm": 301, "stiff_vibrations_per_cm": [1301, 1477, 3052], "bonded_neighbours_Å": {"O79": "Ga70 1.80, Ga84 1.82", "Ga83": "O71 1.83, O78 1.92, O67 1.93, O66 2.10, F96 1.86", "C94": "H95 1.09, F98 1.27, F97 1.27", "F96": "Ga83 1.86"}, "bader_charges_e": {"O79": -1.25, "Ga83": 1.99, "C94": 1.67, "F96": -0.7, "sum over the atoms from the gas": -0.04}, "gap_eV": {"r²SCAN+rVV10": 2.05, "HSE06-D3(BJ)": 3.19}, "dipole_e_Å": -0.98, "other_bonds_since_the_reactants": "Zn62–O66, O72–Zn73 and O80–Ga81 formed, and Zn62–O80, Zn73–O80 and O79–Ga81 parted"}, {"state": "the path's end", "is": "a minimum", "energy_eV": -1.51, "lengths_Å": {"F96–C94": 3.49, "Ga83–F96": 1.78, "O79–C94": 1.39}, "stiff_vibrations_per_cm": [1337, 1378, 3111], "bonded_neighbours_Å": {"O79": "C94 1.39, Ga70 1.91, Ga84 1.99", "Ga83": "F96 1.78, O71 1.85, O67 1.93, O78 1.96, O66 2.13", "C94": "H95 1.09, F97 1.35, F98 1.36, O79 1.39", "F96": "Ga83 1.78"}, "bader_charges_e": {"O79": -1.25, "Ga83": 2.0, "C94": 1.78, "F96": -0.76, "sum over the atoms from the gas": -0.2}, "gap_eV": {"r²SCAN+rVV10": 1.97, "HSE06-D3(BJ)": 3.11}, "dipole_e_Å": -1.19, "other_bonds_since_the_reactants": "Zn62–O66, O72–Zn73 and O80–Ga81 formed, and Zn62–O80, In63–O72, Zn73–O80 and O79–Ga81 parted"}]}, "structures": {"about": "Positions in Å of the reacting groups and the atoms that hold them, with the vacuum along +z. The minima and saddles are r²SCAN+rVV10's. The slab is periodic in its plane, so two bonded atoms may be printed a cell apart.", "the path's start": "O66 7.35 7.79 16.98; O67 8.34 7.83 14.56; Ga70 8.26 3.38 15.02; O71 7.43 10.61 15.25; O78 5.78 8.41 14.22; O79 8.84 4.93 15.83; Ga81 8.57 6.79 16.08; Ga83 7.00 8.85 15.54; Ga84 10.73 5.03 16.16; C94 3.98 6.29 17.27; H95 4.45 5.42 17.72; F96 4.28 7.43 17.88; F97 2.64 6.15 17.27; F98 4.38 6.40 15.97", "saddle 1": "O66 8.10 8.70 16.98; O67 8.40 7.86 14.54; Ga70 8.32 3.47 15.05; O71 7.49 10.79 15.09; O78 5.89 8.42 14.26; O79 8.96 5.04 15.71; Ga81 9.26 7.62 16.12; Ga83 7.14 9.05 15.45; Ga84 10.70 5.05 16.22; C94 4.35 6.11 17.41; H95 4.65 5.12 17.75; F96 4.94 7.10 18.07; F97 3.00 6.25 17.57; F98 4.61 6.26 16.10", "saddle 2": "O66 8.63 9.44 16.87; O67 8.23 7.84 14.82; Ga70 8.20 3.42 15.03; O71 7.01 10.86 15.32; O78 5.88 8.51 14.15; O79 8.72 4.91 15.92; Ga81 9.68 8.32 15.89; Ga83 6.98 9.05 15.63; Ga84 10.50 5.20 16.24; C94 7.11 6.20 16.80; H95 7.47 6.58 15.85; F96 6.12 7.97 16.88; F97 7.73 6.38 17.90; F98 6.13 5.40 16.90", "the path's end": "O66 8.60 9.47 16.91; O67 8.16 7.79 14.90; Ga70 8.13 3.35 14.97; O71 7.04 10.87 15.29; O78 5.90 8.60 14.05; O79 8.68 4.95 15.86; Ga81 9.59 8.32 15.93; Ga83 6.92 9.06 15.66; Ga84 10.61 5.28 16.21; C94 7.70 5.45 16.70; H95 6.91 5.98 16.16; F96 5.74 8.35 16.77; F97 8.28 6.28 17.60; F98 7.16 4.42 17.40"}, "notes_on_the_results": {"doubts": ["Another proposed path, which might be lower, came to nothing in DFT. It reacted in another way first.", "At saddle 1 none of the step's own bonds is clearly forming or breaking: each is either well beyond a bond's length or little changed by the unstable mode, in which Ga81 moves most. So it's either a very loose saddle or that of another motion on the way, such as a group's turning. Values that rest on it are this path's, and a better path may lie lower."]}, "run_times": ["search for the step's paths with the learned potential PET-MAD and D3(BJ) (98 atoms): 2,437 s on 16 vCPUs (AMD EPYC).", "starts for a second search with the learned potential PET-MAD and D3(BJ) (98 atoms): 212 s on 8 vCPUs (Intel Xeon).", "searches for saddles and their ends with a learned potential, and not DFT (98 atoms): 195 s on one shared H100.", "single points on a second search's paths with the learned potential PET-MAD and D3(BJ) (98 atoms): 51 s on 4 vCPUs (AMD EPYC).", "r²SCAN+rVV10 relaxation, with the learned potential PET-MAD choosing the steps, 10 runs (93 to 98 atoms): 40 to 123 s each on 16 vCPUs (AMD EPYC, AMD EPYC 9755, Intel Xeon, Intel Xeon 6975P-C).", "r²SCAN+rVV10 single point, with a search for lower electronic states, 20 runs (93 to 98 atoms): 49 to 147 s each on 16 vCPUs (AMD EPYC, AMD EPYC 9755, Intel Xeon, Intel Xeon 6975P-C).", "r²SCAN+rVV10 relaxation of a molecule in the DFT code, with the learned potential PET-MAD choosing the steps (5 atoms): 20 s on 8 vCPUs (AMD EPYC).", "r²SCAN+rVV10 single point of a molecule in the DFT code, with a search for lower electronic states (5 atoms): 22 s on 8 vCPUs (AMD EPYC).", "r²SCAN+rVV10 search for saddles and their ends in the DFT code, with the learned potential PET-MAD choosing the steps (98 atoms): 3,072 s on 16 vCPUs (AMD EPYC).", "rev-vdW-DF2 single point, with a search for lower electronic states, 2 runs (93 to 98 atoms): 32 to 65 s each on 16 vCPUs (AMD EPYC, AMD EPYC 9755).", "RPBE single point, with a search for lower electronic states, 2 runs (93 to 98 atoms): 42 to 49 s each on 16 vCPUs (AMD EPYC 9755, Intel Xeon).", "HSE06-D3(BJ) single point, with a search for lower electronic states (98 atoms): 27 s on one H100.", "ωB97M-V single point, with a search for lower electronic states (98 atoms): 29 s on one H100.", "rev-vdW-DF2 single point of a molecule in the DFT code, with a search for lower electronic states (5 atoms): 11 s on 8 vCPUs (AMD EPYC).", "RPBE single point of a molecule in the DFT code, with a search for lower electronic states (5 atoms): 7 s on 8 vCPUs (AMD EPYC).", "HSE06-D3(BJ) single point of a molecule in the DFT code, with a search for lower electronic states (5 atoms): 18 s on 8 vCPUs (AMD EPYC).", "ωB97M-V single point of a molecule in the DFT code, with a search for lower electronic states (5 atoms): 46 s on 8 vCPUs (AMD EPYC).", "HSE06-D3(BJ) single point, with a search for lower electronic states (93 atoms): 13 s on one H200.", "ωB97M-V single point, with a search for lower electronic states (93 atoms): 21 s on one H200.", "rev-vdW-DF2 single points on 3 structures in the DFT code, with a search for lower electronic states (98 atoms): 115 s on 16 vCPUs (AMD EPYC).", "RPBE single points on 3 structures in the DFT code, with a search for lower electronic states (98 atoms): 77 s on 16 vCPUs (AMD EPYC).", "HSE06-D3(BJ) single points on 3 structures in the DFT code, with a search for lower electronic states (98 atoms): 38 s on one H200.", "ωB97M-V single points on 3 structures in the DFT code, with a search for lower electronic states (98 atoms): 78 s on one H200.", "r²SCAN+rVV10 force constants by finite differences in the DFT code, 9 runs (93 to 98 atoms): 403 to 2,028 s each on 16 vCPUs (AMD EPYC, AMD EPYC 9755, Intel Xeon, Intel Xeon 6975P-C).", "r²SCAN+rVV10 force constants by finite differences in the DFT code (5 atoms): 59 s on 8 vCPUs (AMD EPYC).", "r²SCAN+rVV10 search for a saddle and its ends in the DFT code, with the learned potential PET-MAD choosing the steps, 2 runs (98 atoms): 404 to 676 s each on 16 vCPUs (Intel Xeon 6975P-C).", "r²SCAN+rVV10 chain of points between two minima in the DFT code, with the learned potential PET-MAD choosing the steps, 3 runs (98 atoms): 518 to 1,318 s each on 16 vCPUs (AMD EPYC 9755, Intel Xeon 6975P-C).", "rev-vdW-DF2 single points on 4 structures in the DFT code, with a search for lower electronic states (98 atoms): 214 s on 16 vCPUs (Intel Xeon 6975P-C).", "RPBE single points on 4 structures in the DFT code, with a search for lower electronic states (98 atoms): 204 s on 16 vCPUs (AMD EPYC 9755).", "HSE06-D3(BJ) single points on 4 structures in the DFT code, with a search for lower electronic states (98 atoms): 55 s on one H100.", "ωB97M-V single points on 4 structures in the DFT code, with a search for lower electronic states (98 atoms): 98 s on one H100."]}